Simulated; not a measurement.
{"formula": "Ba2AuIn3Ga4", "space_group": "P-4m2", "property": "relaxed structure and formation energy", "method": {"name": "r²SCAN", "program": "dft", "known_error": "On alloys and other crystals with few anions or none in our tests, it missed measured formation enthalpies by 0.05 eV per atom and volumes by 1.5% on average. Its competing phases and elements may have used any of our builds. Put on one zero, their energies agreed within 0.13 meV per atom in nine of ten, but about one magnetic run in fifty ended in another state."}, "notes": ["A learned potential took the relaxation's first steps, and DFT finished it. No distortion of lower symmetry was looked for, except any that an order of spins or orbitals brings, so the crystal may be unstable against one.", "The values with spin–orbit coupling rest on a further run, with no atom moved. All the others leave it out.", "The hull is built from a list of measured and predicted phases of these elements, in the same method. Most of those were relaxed by a learned potential and then loosely by DFT, which in a few left the potential's cell as it was.", "In our tests the cohesive energies of 22 transition metals missed by 0.4 eV per atom on average, and a compound carries its elements' errors in proportion.", "The states at the Fermi level are averaged over about 0.1 eV.", "A label such as In1 counts that element's sites, in the structure's order.", "The formation energy is relative to bcc Ba, fcc Au, tetragonal In and α-Ga.", "Our list of phases has no other structure of this formula, so none was compared."], "structure": {"cell": {"a": 4.732, "c": 11.31}, "sites": [["Ba", "2g", 0, 0.5, 0.2472], ["Au", "1a", 0, 0, 0], ["In", "1b", 0.5, 0.5, 0], ["In", "2g", 0, 0.5, 0.6319], ["Ga", "1c", 0.5, 0.5, 0.5], ["Ga", "1d", 0, 0, 0.5], ["Ga", "2g", 0, 0.5, 0.8763]], "relaxed_in": "r²SCAN", "before_relaxation": {"source": "a calculated one from the Alexandria database", "space_group": "P-4m2", "cell": {"a": 4.785, "c": 11.383}, "sites": [["Ba", "2g", 0, 0.5, 0.2498], ["Au", "1a", 0, 0, 0], ["In", "1b", 0.5, 0.5, 0], ["In", "2g", 0, 0.5, 0.6315], ["Ga", "1c", 0.5, 0.5, 0.5], ["Ga", "1d", 0, 0, 0.5], ["Ga", "2g", 0, 0.5, 0.8746]]}}, "values": {"formation_energy_eV_per_atom": -0.503, "energy_above_hull_meV_per_atom": 62, "cohesive_energy_eV_per_atom": 3.11, "band_gap_eV": 0.0, "states_at_fermi_level_per_eV_per_atom": 0.33, "unenhanced_sommerfeld_coefficient_mJ_per_K2_per_mol_of_atoms": 0.79, "density_g_per_cm3": 7.18, "volume_Å3_per_atom": 25.32, "magnetic_order": "none", "formation_energy_with_spin_orbit_eV_per_atom": -0.507, "band_gap_with_spin_orbit_eV": 0.0, "states_at_fermi_level_with_spin_orbit_per_eV_per_atom": 0.33, "dimensions_of_bonding": 3, "is_polar": false, "nearest_neighbours_Å": {"Au–Ga": 2.75, "In–Ga": 2.75, "Ba–In": 3.61}, "neighbours": {"Ba": "6 In (4 at 3.61 and 2 at 3.66 Å), 8 Ga (4 at 3.63 and 4 at 3.71 Å) and 2 Au at 3.66 Å", "Au": "4 Ga at 2.75 Å, 4 In at 3.35 Å and 4 Ba at 3.66 Å [distorted cuboctahedron]", "In1": "4 Ga at 2.75 Å, 4 Au at 3.35 Å and 4 Ba at 3.66 Å [distorted cuboctahedron]", "In2": "5 Ga (1 at 2.76 and 4 at 2.80 Å) and 4 Ba at 3.61 Å", "Ga1 and Ga2": "4 In at 2.80 Å, 4 Ga at 3.35 Å and 4 Ba at 3.71 Å", "Ga3": "2 Au at 2.75 Å, 3 In (2 at 2.75 and 1 at 2.76 Å) and 4 Ba at 3.63 Å"}, "lowest_mixture_of_other_formulas": [{"formula": "BaAuIn2Ga", "space_group": "I4mm", "share_of_atoms": 0.5, "formation_energy_eV_per_atom": -0.621, "structure_is_by_analogy": true}, {"formula": "BaGa4", "space_group": "I4/mmm", "share_of_atoms": 0.375, "formation_energy_eV_per_atom": -0.509, "structure_is_from": "the Materials Project"}, {"formula": "BaIn4", "space_group": "I4/mmm", "share_of_atoms": 0.125, "formation_energy_eV_per_atom": -0.513, "structure_is_from": "the Materials Project"}], "energy_above_that_mixture_meV_per_atom": 62}, "notes_on_the_results": {"notes": ["No moments survive from a start with parallel spins."]}, "run_times": {"relaxation_and_ground_state": ["The learned potential PET-MAD, first guess at the structure, which DFT may not use (10 atoms): 11 s on 4 vCPUs (AMD EPYC).", "r²SCAN single point, 4 runs (10 atoms): from 11 s (128 k-points, light settings) to 27 s (384 k-points) on 4 vCPUs (AMD EPYC), summing to 68 s.", "r²SCAN relaxation (10 atoms, 144 k-points, 4 steps): 26 s on 4 vCPUs (AMD EPYC).", "r²SCAN relaxation (10 atoms, 384 k-points, 4 steps): 13 s on 16 vCPUs (AMD EPYC).", "r²SCAN single point with band energies (10 atoms, 196 k-points, bands at 101 k-points): 16 s on 16 vCPUs (AMD EPYC).", "r²SCAN single point with density of states (10 atoms, 72 k-points, 576-point k-mesh for the density of states): 37 s on 4 vCPUs (AMD EPYC).", "r²SCAN+SOC single point with density of states (10 atoms, 72 k-points, 576-point k-mesh for the density of states): 33 s on 16 vCPUs (AMD EPYC).", "Together these used 26 vCPU-minutes."]}}